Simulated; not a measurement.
{"formula": "MgTiO3", "space_group": "R-3", "property": "point defect", "of": {"defect": "Nb on Ti's site"}, "method": {"name": "HSE06 supercell at one k-point, with the atoms held where r²SCAN left them after a search in PBEsol, and corrected for its size", "program": "VASP 6.6.1, with our DFT code for the band gap and the permittivities, and pydefect 0.10.1 for the correction", "known_error": "Twenty donors' levels were 0.13 eV from measured ones on average, but the eight deeper than 0.1 eV were 0.3 off and the worst 1.2."}, "notes": ["Charges from +1 to −1 were calculated, in a supercell of 80 atoms whose images lie 10.1 Å apart. There, at one mean-value k-point, away from Γ, VASP relaxed eight defect structures with PBEsol, and then, with r²SCAN, the best at each charge that the defect held. A relaxation stops, often at its first step in the second functional, once it is predicted to gain under 4 meV more in the first or 8 meV in the second, and that gain is counted. One that runs out of steps may have up to 50 meV left. The size correction (after Kumagai and Oba) uses a static permittivity of 12 to 21 by axis.", "Where Nb has a partly filled d or f shell, its levels are less sure, since its structures and spins are r²SCAN's, and a hybrid too can misplace such a shell.", "Only the nearest neighbours are listed, so longer bonds may be left out.", "The remaining notes are on the crystal's structure and ground state.", "In a wide-gap oxide of Ti, V, Nb, Ta, Mo or W, the gap in r²SCAN is typically 0 to 15% below the measured edge of absorption, by our tests."], "caution": "Some of these results are doubtful; see the notes after them.", "values": {"host_band_gap_eV": 5.31, "stable_charges": [1, 0, -1], "transition_levels": [{"charges": "+1/0", "above_valence_band_eV": 4.4, "below_conduction_band_eV": 0.91}, {"charges": "0/-1", "above_valence_band_eV": 4.9, "below_conduction_band_eV": 0.41}]}, "structure": {"cell": {"a": 5.054, "c": 13.879}, "sites": [["Mg", "6c", 0, 0, 0.1454], ["Ti", "6c", 0, 0, 0.356], ["O", "18f", 0.0177, 0.3717, 0.92]], "relaxed_in": "r²SCAN", "starting_structure": "a measured one from the Crystallography Open Database"}, "ground_state": {"method": "r²SCAN", "program": "our DFT code", "energy_above_hull_meV_per_atom": 0, "magnetic_order": "none"}, "notes_on_the_results": {"notes": ["VASP then ran HSE06 on three of the defect's structures and on the perfect cell, with the atoms held. Those are the states that were stable in r²SCAN or might become so, and the hybrid hasn't tested any other charge. The valence-band top is the perfect cell's highest level, moved by r²SCAN's step from its k-point to the true top, and the gap of 5.3 eV is HSE06's by our DFT code.", "As the Fermi level rises through the gap, the defect's charge goes from +1 to 0, then −1. (+1/0) lies 4.40 eV above the valence-band top and 0.91 eV below the conduction-band bottom. (0/−1) lies 4.90 eV above the valence-band top and 0.41 eV below the conduction-band bottom.", "Counting from the valence-band top, the study from r²SCAN's energies, in the same gap, has (+1/0) at 4.36 eV; (0/−1) at 4.84 eV.", "At a charge of +1, it has 6 O at 1.92 to 2.11 Å, where Ti had 6 O at 1.86 to 2.10 Å. At a charge of 0, with one unpaired electron and 88% of the atoms' spin on one Nb and one Ti, it has 6 O at 1.93 to 2.18 Å, where Ti had 6 O at 1.86 to 2.10 Å. At a charge of −1, it has 6 O at 1.94 to 2.22 Å, where Ti had 6 O at 1.86 to 2.10 Å.", "At a charge of −1, HSE06 leaves a force of 1.1 eV/Å, net of any in the perfect cell, on an atom, so that state might gain up to some tenths of an eV by relaxing.", "In the study in r²SCAN, the last electron at a charge of −1 is bound hardly more deeply, if at all, than one that traps itself in the perfect crystal, which gains 0.71 eV with its self-interaction avoided. So it may belong or pass to the host, and that charge may not be stable. In such a compound of Ti, HSE06's gap may be too wide as well as too narrow, and the levels' depths err with it."]}, "run_times": {"this_property": ["Our DFT code, r²SCAN single point (10 atoms, 98 k-points): 4 s on 4 vCPUs (AMD EPYC).", "Our DFT code, HSE06 single point with band energies (10 atoms, 4×4×4 k-mesh, bands at 4 k-points): 26 s on 16 vCPUs (AMD EPYC).", "Our DFT code, r²SCAN single point with band energies (10 atoms, 6×6×6 k-mesh, bands at 4 k-points): 7 s on 4 vCPUs (AMD EPYC).", "Our DFT code, r²SCAN DFPT Γ-point phonons, permittivity and Born charges with their ground state (10 atoms, 98 k-points, 98-point k-mesh for the density and further k-points of its own for the field's response): 7 s on 16 vCPUs (AMD EPYC).", "pydefect, finite-size charge corrections, 10 runs: 2 to 3 s each on 4 vCPUs, summing to 22 s.", "Its runs, timed or not, include those on the perfect crystal, and the semilocal search for the defect's structures."]}}